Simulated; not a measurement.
{"formula": "SrLa2O4", "space_group": "Fd-3m", "property": "Seebeck coefficient against doping and temperature", "of": {"carriers": "electrons"}, "method": {"name": "Boltzmann equation at a constant relaxation time, on HSE06's bands with spin–orbit coupling, as our own script fitted them to its levels and r²SCAN's", "program": "The DFT code and BoltzTraP2 26.3.1", "known_error": "In our only tests with gaps over 1 eV in r²SCAN, on three oxides and TiCoSb, whose gaps reach 2.2 eV, it fell short of all 14 measured coefficients, typically by a third."}, "notes": ["BoltzTraP2 interpolated the bands from 39 k-points that symmetry leaves distinct, and misses further points near the edges by about 4 meV.", "Each mass is that of one parabolic band with as many electrons and the same conductivity or Seebeck coefficient.", "While one sign of carrier conducts, the coefficient depends on how the relaxation time changes with energy, and not on its length. The second set of values has scattering in proportion to the density of states, which in doped crystals missed measurements by more, nearly always falling short, and sometimes had the wrong sign.", "Doping only moves the Fermi level in the static crystal's bands, which is crude at 10²¹ per cm³. Phonon drag and polarons are left out, and whether the crystal can be so doped or so heated isn't calculated.", "The remaining notes are on the crystal's structure and ground state.", "The gap in r²SCAN is typically 20 to 30% too narrow, by our tests."], "caution": "The crystal's structure or ground state is in some doubt; see the notes after the results.", "values": {"net_doping_per_cm3": [1e+18, 1e+19, 1e+20, 1e+21], "seebeck_coefficient_microvolt_per_K": {"300 K": [-398, -209, -88, -41], "600 K": [-522, -330, -175, -79], "900 K": [-615, -419, -243, -112]}, "seebeck_coefficient_with_scattering_by_density_of_states_microvolt_per_K": {"300 K": [-346, -159, -14, -20], "600 K": [-432, -237, -67, -32], "900 K": [-497, -301, -122, -44]}, "conductivity_over_relaxation_time_1e18_per_ohm_m_s": {"300 K": [0.058, 0.57, 5.1, 37], "600 K": [0.052, 0.52, 4.7, 36], "900 K": [0.046, 0.46, 4.3, 35]}, "fermi_level_above_the_conduction_band_bottom_eV": {"300 K": [-0.05, 0.02, 0.14, 0.37], "600 K": [-0.17, -0.05, 0.11, 0.36], "900 K": [-0.33, -0.15, 0.05, 0.34]}, "conductivity_mass_in_electron_masses": {"300 K": [0.49, 0.49, 0.55, 0.76], "600 K": [0.54, 0.55, 0.6, 0.78], "900 K": [0.61, 0.62, 0.65, 0.8]}, "seebeck_mass_in_electron_masses": {"300 K": [0.48, 0.48, 0.66, 1.4], "600 K": [0.63, 0.64, 0.83, 1.4], "900 K": [0.86, 0.87, 0.99, 1.4]}, "highest_power_factor_over_relaxation_time_1e10_W_per_m_K2_s": {"300 K": 6.9, "600 K": 23, "900 K": 44}, "doping_at_that_power_factor_per_cm3": {"300 K": 5e+20, "600 K": 7e+20, "900 K": 9e+20}, "seebeck_coefficient_at_that_power_factor_microvolt_per_K": {"300 K": -60, "600 K": -94, "900 K": -116}, "with_a_coefficient_of_at_least_100_microvolt_per_K": {"highest_power_factor_over_relaxation_time_1e10_W_per_m_K2_s": {"300 K": 3.2, "600 K": 23}, "doping_at_that_power_factor_per_cm3": {"300 K": 6e+19, "600 K": 6e+20}, "seebeck_coefficient_at_that_power_factor_microvolt_per_K": {"300 K": -101, "600 K": -100}}, "gap_of_these_bands_eV": 5.11}, "structure": {"origin_choice": 2, "cell": {"a": 10.321}, "sites": [["Sr", "8a", 0.125, 0.125, 0.125], ["La", "16d", 0.5, 0.5, 0.5], ["O", "32e", 0.264, 0.264, 0.264]], "relaxed_in": "r²SCAN", "starting_structure": "a calculated one from the Materials Project"}, "ground_state": {"method": "r²SCAN", "program": "dft", "energy_above_hull_meV_per_atom": 72, "magnetic_order": "none"}, "notes_on_the_results": {"notes": ["The bands are r²SCAN's, corrected by a fit to HSE06's own levels at 33 k-points. Near the edges the fit misses a point that is left out of it by about 2 meV, on average.", "The bands have a gap of 5.11 eV, against a gap of 4.23 eV in r²SCAN with spin–orbit coupling. HSE06 places f bands only roughly, so these results would be unreliable if the narrow f bands of La lay near a band edge, which this calculation doesn't tell.", "Within 0.3 eV of their bottom, the conduction bands have minima at Γ (one valley) and at Γ (one valley, shared by 2 bands, 0.17 eV higher).", "The highest power factor is sought among the dopings of 10¹⁷ to 10²¹ per cm³ that give the coefficient the carriers' own sign, and leave the Fermi level within 0.5 eV of the gap. At 300 and 600 K its coefficient is under 100 μV/K in size, so the carriers' own conduction of heat would leave a poor thermoelectric.", "The remaining notes are on the crystal's structure and ground state.", "Another structure of this formula, one from the Materials Project in space group Pnma, lies 30 meV per atom below the crystal."]}, "run_times": {"this_property": ["r²SCAN+SOC single point with band energies, 5 runs (14 atoms, 4×4×4 k-mesh): from 9 s (bands at 3 k-points) to 30 s (bands at 47 k-points) on 16 vCPUs (AMD EPYC), summing to 69 s.", "Gaussian-process model of a hybrid's correction to the bands, 3 runs: 1 s each on 4 vCPUs (Intel Xeon), summing to 3 s.", "HSE06+SOC single point with band energies, 2 runs (14 atoms, 16 k-points, light settings): 1.9 min (bands at 12 k-points) and 2.6 min (bands at 18 k-points) on 16 vCPUs (AMD EPYC).", "BoltzTraP2, band interpolation and Boltzmann transport (14 atoms, 19 bands, 39 irreducible k-points): 6 s on 4 vCPUs (Intel Xeon).", "BoltzTraP2, band interpolation and search for valleys (14 atoms, 19 bands, 39 irreducible k-points): 2 s on 4 vCPUs (Intel Xeon).", "Together these used 91 vCPU-minutes."]}}